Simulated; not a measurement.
{"formula": "Rb3NaAg2H6", "space_group": "P-3m1", "property": "refractive index and optical absorption", "method": {"name": "r²SCAN by independent particles, moved to HSE06's gap, without excitons, local fields, phonons or spin–orbit coupling", "program": "dft", "known_error": "In our tests on 54 crystals with direct gaps over 1.2 eV, it missed the refractive index measured below the gap by 3% on average, while Abbe numbers were about a quarter too high, and absorption near the edge was often only half the measured."}, "notes": ["The onsets share the error of HSE06's gap. In our tests on 80 compounds of Cu or Ag, HSE06 missed the measured gap by 0.35 eV on average, and was usually too narrow.", "Coordinates of k are in the reciprocal axes of the conventional cell.", "The remaining notes are on the crystal's structure and ground state.", "The gap in r²SCAN is typically 20 to 30% too narrow, by our tests."], "values": {"refractive_index_at_long_wavelengths": 1.77, "electronic_permittivity": 3.12, "refractive_index_at_589_nm": 1.84, "refractive_index_at_589_nm_by_polarisation": {"across c": 1.85, "along c": 1.8}, "birefringence_at_long_wavelengths": 0.04, "birefringence_at_589_nm": 0.05, "abbe_number": 13, "onset_of_direct_absorption_at_1_per_μm_eV": 3.1, "onset_above_band_gap_eV": 0.26, "onset_of_direct_absorption_at_10_per_μm_eV": 3.94, "direct_absorption_at_589_nm_per_μm": 0, "efficiency_of_an_ideal_solar_cell_0.5_μm_thick_by_direct_absorption_percent": 2.9}, "structure": {"cell": {"a": 6.313, "c": 7.377}, "sites": [["Rb", "1a", 0, 0, 0], ["Rb", "2d", "1/3", "2/3", 0.2906], ["Na", "1b", 0, 0, 0.5], ["Ag", "2d", "1/3", "2/3", 0.7264], ["H", "6i", 0.1712, 0.8288, 0.7138]], "relaxed_in": "r²SCAN", "starting_structure": "a calculated one from the Alexandria database"}, "ground_state": {"method": "r²SCAN", "program": "dft", "energy_above_hull_meV_per_atom": 25, "magnetic_order": "none"}, "notes_on_the_results": {"notes": ["Every transition is moved up by 0.69 eV, which makes the least direct gap 3.07 eV, as in HSE06. The band gap in HSE06 is 2.84 eV, and without phonons nothing is absorbed between the two.", "The transition across r²SCAN's least direct gap, at a point near k = (0.03, 0.01, 0.13), is weak: its Kane energy 2|p|²/m is 0.11 eV, as a mean over polarisations (0.16 across c and 0.00 along c). The first transition at that point whose mean Kane energy is 1 eV or more lies 1.81 eV higher.", "Some polarisation reaches 1 per μm at 3.08 eV, and at 3.35 eV all of them do, a spread of 0.28 eV. By axis, it is first reached at 3.08 eV across c and 3.35 eV along c.", "Up to 10 eV, the mean ε₂, smoothed by 0.1 eV, has peaks of 1.4 at 4.6 eV and 5.4 at 5.8 eV.", "Sunlight (AM1.5G) offers 2.8 mA/cm² above the band gap of 2.84 eV, of which a film 500 nm thick on a mirror, with no reflection at its front, absorbs 1.3 by direct transitions. With only the radiative loss of a perfect absorber with that gap, a film's efficiency would be 2.9%."]}, "run_times": {"this_property": ["HSE06 single point with band energies (12 atoms, 36 k-points, bands at 3 k-points): 12 s on 16 vCPUs (AMD EPYC).", "r²SCAN single point with independent-particle optics (12 atoms, 100 k-points, 89 bands, k·p interpolation between the k-points): 55 s on 4 vCPUs (Intel Xeon).", "r²SCAN single point with independent-particle optics (12 atoms, 100 k-points, 1 k-point for the optics, 21 empty bands): 8 s on 4 vCPUs (Intel Xeon).", "Together these used 7.4 vCPU-minutes."]}}